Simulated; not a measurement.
{"formula": "MnFe3Ni6", "space_group": "P2_1/m", "property": "electric field gradients and quadrupole couplings", "method": {"name": "r²SCAN", "program": "our DFT code", "known_error": "In our tests on 74 crystals, none a known magnet or with a U, 83 quadrupole couplings lay typically 10% from the measured ones, but small ones can be far off, and in four salts with nearly degenerate d orbitals Fe's Mössbauer splittings were mostly 1.6 to 3 times too large."}, "notes": ["The gradients are for atoms at rest. Vzz is the tensor's principal value of largest size. A coupling is the size of eQVzz/h, for the isotope's tabulated quadrupole moment Q (Stone, IAEA, INDC(NDS)-0833, 2021). A site's number counts its element's sites in the structure's order.", "The gradients are those of the magnetic state, whose order, uneven filling of the orbitals or slight distortion can give a site a gradient or an asymmetry that the structure's symmetry forbids. Where it makes a site's atoms differ, the largest is given. An NQR line leaves out the hyperfine field of that order, which would split it.", "The remaining notes are on the crystal's structure and ground state.", "r²SCAN puts the magnetic metals Cr, Fe and Co too low in energy beside many of their compounds, so one that has been made can seem unstable, most of all where that element is among its competing phases.", "r²SCAN can give a metal moments that are too large, or that the real one lacks, and can choose the wrong order."], "caution": "Some of these results are doubtful; see the notes after them.", "values": {"sites": {"Mn": {"Vzz_1e21_V_per_m2": 0.22, "asymmetry": 0.21, "Vzz_axis": "at 22° to its shortest bond (to Ni)", "isotope": "55Mn", "quadrupole_coupling_size_MHz": 1.72, "highest_NQR_line_MHz": 0.511}, "Fe1": {"Vzz_1e21_V_per_m2": 0.19, "asymmetry": 0.66}, "Fe2": {"Vzz_1e21_V_per_m2": 2.56, "asymmetry": 0.02}, "Fe3": {"Vzz_1e21_V_per_m2": 4.21, "asymmetry": 0.15}, "Ni1": {"Vzz_1e21_V_per_m2": -1.27, "asymmetry": 0.39, "isotope": "61Ni", "quadrupole_coupling_size_MHz": 4.99, "highest_NQR_line_MHz": 2.56}, "Ni2": {"Vzz_1e21_V_per_m2": 0.94, "asymmetry": 0.32, "isotope": "61Ni", "quadrupole_coupling_size_MHz": 3.69, "highest_NQR_line_MHz": 1.88}, "Ni3": {"Vzz_1e21_V_per_m2": -0.87, "asymmetry": 0.51, "isotope": "61Ni", "quadrupole_coupling_size_MHz": 3.42, "highest_NQR_line_MHz": 1.78}, "Ni4": {"Vzz_1e21_V_per_m2": -0.87, "asymmetry": 0.3, "isotope": "61Ni", "quadrupole_coupling_size_MHz": 3.42, "highest_NQR_line_MHz": 1.74}, "Ni5": {"Vzz_1e21_V_per_m2": 1.51, "asymmetry": 0.64, "isotope": "61Ni", "quadrupole_coupling_size_MHz": 5.91, "highest_NQR_line_MHz": 3.15}, "Ni6": {"Vzz_1e21_V_per_m2": -1.41, "asymmetry": 0.14, "isotope": "61Ni", "quadrupole_coupling_size_MHz": 5.53, "highest_NQR_line_MHz": 2.77}}}, "structure": {"cell": {"a": 7.859, "b": 3.584, "c": 7.97, "beta": 90.73}, "sites": [["Mn", "2e", 0.055, 0.25, 0.3893], ["Fe", "2e", 0.25, 0.25, 0.0045], ["Fe", "2e", 0.4446, 0.25, 0.5989], ["Fe", "2e", 0.6523, 0.25, 0.2046], ["Ni", "2e", 0.1476, 0.25, 0.7029], ["Ni", "2e", 0.3548, 0.25, 0.2963], ["Ni", "2e", 0.5492, 0.25, 0.9008], ["Ni", "2e", 0.7488, 0.25, 0.5052], ["Ni", "2e", 0.8457, 0.25, 0.8046], ["Ni", "2e", 0.9491, 0.25, 0.0955]], "relaxed_in": "r²SCAN", "starting_structure": "a calculated one from the Alexandria database"}, "ground_state": {"method": "r²SCAN", "program": "our DFT code", "energy_above_hull_meV_per_atom": 25, "magnetic_order": "ferromagnetic"}, "notes_on_the_results": {"notes": ["At Mn, a coarser mesh of k-points changes the gradient by 12%.", "By Löwdin's projections, Mn's d orbitals hold 5.72 electrons, and dxy + dx²−y² − (dxz + dyz)/2 − dz² is +0.01, with z along the axis of Vzz. These counts move charge from anions to cations, so they compare only between sites with like neighbours, and to about 0.03 electron. A positive imbalance makes Vzz more positive, but uneven p orbitals, which aren't counted, often outweigh it.", "The gradient at Ni1, Ni2, Ni3, Ni4, Ni5 and Ni6 is less sure than the known error says. In our repeats of gradients over 0.3 × 10²¹ V/m² that passed our other checks, our DFT code's and VASP's sizes differed by over a quarter at 17 of 48 sites of Ni and 12 of 44 of Ir, against 4% of all others.", "At Fe1, Fe2, Fe3, Ni1, Ni2, Ni3, Ni4, Ni5 and Ni6, a coarser mesh of k-points may change the gradient by up to a quarter, or by 0.04 × 10²¹ V/m² where it is small."]}, "run_times": {"this_property": ["Our DFT code, r²SCAN single point with electric field gradients, 2 runs (20 atoms, spin-polarised): 3.8 min (840 k-points) and 7.1 min (400 k-points) on 16 vCPUs.", "Our DFT code, r²SCAN single point (20 atoms, 400 k-points, spin-polarised): 1.8 min on 16 vCPUs (AMD EPYC).", "Together these used 3.4 vCPU-hours."]}}